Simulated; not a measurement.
{"material": "amorphous Hf₁O₁.₂₂N₀.₅₂ on SiGe", "family": "amorphous insulators on silicon, germanium and other cubic channels", "design": {"channel": "SiGe", "host": "Hf", "guest": null, "share": 0.2, "nitrogen": 0.3}, "what": "band alignment of amorphous Hf₁O₁.₂₂N₀.₅₂ and SiGe(001), as the mean of 10 stacks", "method": "A stack is periodic, with two abrupt interfaces on SiGe(001), and has no native oxide, interlayer, hydrogen or fixed charge. The insulator has just enough extra anions to take the electrons of the faces' cut bonds. The channel is an unstrained, ordered cell of eight atoms, and not a random alloy. The insulator was melted and quenched between the faces by the learned potential PET-MAD, with every mass set to 25 u, under restraints that keep the channel whole, its back bonds free of anions, the anions apart and the film unpolarised. Then r²SCAN relaxed it for up to about eight steps at one k-point, with the channel's inner planes held, and lined up the two sides by the potentials at their atoms. The insulator's edges are medians over 6 cells of the glass alone, which PET-MAD quenched and r²SCAN relaxed. They are from PBE0 with 1/ε∞ of exact exchange, in one snapshot of PET-MAD's zero-point and 300 K vibrations. The channel's edges are HSE06's at r²SCAN's lattice, with the valence edge raised as spin–orbit coupling raises r²SCAN's. The code is our DFT code, but for the channel's lattice and spin–orbit shift and the glass's ε∞, which are VASP's. The optical permittivity is from r²SCAN in VASP.", "check_against_measurements": {"summary": "This method failed its check, against internal photoemission from one group on 12 channels and photoemission from seven groups on silicon. Between channels, a change in the insulator's conduction edge over the channel's valence edge was 0.68 eV off (root mean square), where 0.5 was allowed and predicting no change gives 0.70. A change of insulator was 0.69 eV off for electrons, against 0.64, and 0.87 for holes, against 0.92. Without silica, both were about twice as far off as predicting no change. Against internal photoemission, the conduction edges of insulators other than silica lay 0.5 eV too low on silicon, on average, and 0.5 eV too high on germanium. Barriers for holes were 0.7 eV too high on average, and Al₂O₃'s and HfO₂'s on silicon 0.9 to 2.3 eV too high. Nine of the alloy channels weren't compared, SiGe among them. The channel's gap, which the barrier for electrons subtracts, is unchecked, as are the density, the permittivity and the bonds.", "properties": {}}, "caveats": ["The potential feels no long-range field, and it sets where the ions near the interface end up, and so the interface's dipole. Melting eight pairs again in r²SCAN moved their mean barriers by up to 0.7 eV, and the standard errors leave that out.", "A stack has a gap if r²SCAN gives it over 0.3 eV at its one k-point. The others are averaged in, and the mean is unsound if they are the majority.", "By our own rule, a cell is partly crystallised if its cations' strongest Bragg peak is over half a perfect crystal's. Glassy ones have 0.15 to 0.4 of it, and some lie between.", "The hybrid's gaps of these glasses can miss those of real films by about 2 eV either way. Silica's is 9.9 eV against a measured 8.9 (Afanas'ev and Stesmans, 2000)."], "percent_of_stacks_with_a_gap": 50.0, "channel_gap_ev": 0.881, "values": {"electron_barrier_ev": 1.677, "hole_barrier_ev": 1.75, "insulator_gap_ev": 4.308, "density_g_cm3": 9.632, "optical_permittivity": 5.165}, "standard_errors_of_sampling": {"electron_barrier_ev": 0.113, "hole_barrier_ev": 0.125, "insulator_gap_ev": 0.069, "density_g_cm3": 0.112, "optical_permittivity": 0.087}, "standard_deviation_between_stacks_ev": 0.344, "with_the_glass_edges_from": {"r2scan": {"electron_barrier_ev": 1.263, "hole_barrier_ev": 1.199}, "hse06": {"electron_barrier_ev": 1.599, "hole_barrier_ev": 1.696}, "dielectric_dependent_pbe0_at_rest": {"electron_barrier_ev": 1.79, "hole_barrier_ev": 1.796}}, "partly_crystallised_but_counted_with_the_rest": {"stacks": "0 of 10", "cells_of_the_glass": "0 of 6"}, "definitions": "The barrier for holes is the channel's valence edge less the insulator's, and that for electrons is the insulator's conduction edge less the channel's. By our own rule, the glass's valence edge passes over one filled level for every 20 anions, which in oxides usually puts it 0.2 to 0.7 eV under the highest, and with nitrogen can put it further. Its conduction edge passes over up to as many empty levels that are spread over fewer than ten atoms.", "run_times": ["r²SCAN and HSE06 on the channel's crystal in our DFT code (8 atoms): 40 s on 16 vCPUs (AMD EPYC).", "melt, quench and vibrations of the glass with PET-MAD, 6 runs (104 atoms): 945 to 2,884 s each on 4 vCPUs (AMD EPYC, Intel Xeon).", "r²SCAN relaxation of the glass in our DFT code, 6 runs (104 atoms): 218 to 362 s each on 16 vCPUs (AMD EPYC, Intel Xeon).", "levels of the glass in our DFT code, once with HSE06 and twice with dielectric-dependent PBE0, 6 runs (104 atoms): 527 to 971 s each on 16 vCPUs (AMD EPYC, Intel Xeon).", "melt and quench of the insulator on the channel with PET-MAD, 10 runs (225 atoms): 524 to 1,427 s each on 16 vCPUs (AMD EPYC, Intel Xeon).", "r²SCAN relaxation of the stack in our DFT code, 10 runs (225 atoms): 191 to 977 s each on 16 vCPUs (AMD EPYC, Intel Xeon)."]}